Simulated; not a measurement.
{"formula": "(NH4)2Mg3(SO4)3(OH)2·2H2O", "space_group": "Cmc2_1", "property": "point defect", "of": {"defect": "O vacancy", "site_is_one_of": [["O", "4a", 0, 0.0772, 0.8125], ["O", "4a", 0, 0.0707, 0.0606], ["O", "4a", 0, 0.3074, 0.4555], ["O", "4a", 0, 0.4531, 0.1753], ["O", "8b", 0.0672, 0.3026, 0.9363], ["O", "8b", 0.1136, 0.1605, 0.2592], ["O", "8b", 0.1189, 0.2325, 0.6549], ["O", "8b", 0.1605, 0.4091, 0.3931], ["O", "8b", 0.1711, 0.413, 0.1447], ["O", "8b", 0.2455, 0.209, 0.279]]}, "method": {"name": "HSE06 supercell at one k-point, with the atoms held where r²SCAN+rVV10 left them after a search in PBEsol, and corrected for its size", "program": "VASP 6.6.1, with our DFT code for the band gap and the permittivities, and pydefect 0.10.1 for the correction", "known_error": "Seven anion vacancies' levels were 0.5 eV from measured ones on average."}, "notes": ["VASP then ran HSE06 on one of the defect's structures and on the perfect cell, with the atoms held. Those are the states that were stable in r²SCAN or might become so, and the hybrid hasn't tested any other charge. The valence-band top is the perfect cell's highest level, moved by r²SCAN's step from its k-point to the true top, and the gap of 7.2 eV is HSE06's by our DFT code.", "The remaining notes are on the crystal's structure and ground state.", "The gap in r²SCAN+rVV10 is typically 20 to 30% too narrow, by our tests."], "caution": "Some of these results are doubtful; see the notes after them.", "values": {"host_band_gap_eV": 7.23, "stable_charges": [0], "further_charges_may_be_stable": true, "transition_levels": []}, "structure": {"cell": {"a": 17.955, "b": 7.447, "c": 9.773}, "sites": [["N", "8b", 0.1943, 0.0357, 0.0023], ["H", "4a", 0, 0.1958, 0.5068], ["H", "4a", 0, 0.473, 0.7565], ["H", "8b", 0.084, 0.1664, 0.7125], ["H", "8b", 0.1631, 0.2575, 0.7113], ["H", "8b", 0.1571, 0.0532, 0.5458], ["H", "8b", 0.219, 0.0207, 0.4177], ["H", "8b", 0.1677, 0.1528, 0.9777], ["H", "8b", 0.2354, 0.059, 0.0731], ["Mg", "4a", 0, 0.1984, 0.26], ["Mg", "8b", 0.085, 0.4602, 0.5432], ["S", "4a", 0, 0.1879, 0.939], ["S", "8b", 0.1725, 0.2994, 0.2694], ["O", "4a", 0, 0.0772, 0.8125], ["O", "4a", 0, 0.0707, 0.0606], ["O", "4a", 0, 0.3074, 0.4555], ["O", "4a", 0, 0.4531, 0.1753], ["O", "8b", 0.0672, 0.3026, 0.9363], ["O", "8b", 0.1136, 0.1605, 0.2592], ["O", "8b", 0.1189, 0.2325, 0.6549], ["O", "8b", 0.1605, 0.4091, 0.3931], ["O", "8b", 0.1711, 0.413, 0.1447], ["O", "8b", 0.2455, 0.209, 0.279]], "relaxed_in": "r²SCAN+rVV10", "starting_structure": "a measured one from the Crystallography Open Database"}, "ground_state": {"method": "r²SCAN+rVV10", "program": "our DFT code", "energy_above_hull_meV_per_atom": 0, "magnetic_order": "none"}, "notes_on_the_results": {"notes": ["Charges from +2 to 0 were calculated, in a supercell of 152 atoms whose images lie 9.7 Å apart. There, at one mean-value k-point, away from Γ, VASP relaxed eight defect structures with PBEsol, and then, with r²SCAN+rVV10, the best at each charge that the defect held. A relaxation stops, often at its first step in the second functional, once it is predicted to gain under 4 meV more in the first or 8 meV in the second, and that gain is counted. One that runs out of steps may have up to 50 meV left. The size correction (after Kumagai and Oba) uses a static permittivity of 5.7 to 8.6 by axis. Of the ten sites that O has, only three were calculated.", "The defect is neutral at every Fermi level, with no level found in the gap. No positive state was found to be stable in the gap. No negative state was found to be stable in the gap.", "Counting from the valence-band top, the study from r²SCAN+rVV10's energies, in the same gap, has no level in the gap.", "At a charge of 0, its 2 nearest H (at first 0.98 Å away) move about 0.55 Å inwards.", "At a charge of 0, HSE06 leaves a force of 0.8 eV/Å, net of any in the perfect cell, on an atom, so that state might gain up to some tenths of an eV by relaxing.", "It didn't settle on every site, so a lower one may have been missed. No run was made at a negative charge, since the search stops where PBEsol shows no level of the defect's own for more electrons, so such a state isn't ruled out.", "HSE06 often makes so wide a gap too narrow, by a few tenths of an eV or, in the widest, by over 2 eV, so levels may lie further from one edge or both than is given, and one just inside the true gap may be missed."]}, "run_times": {"this_property": ["Our DFT code, r²SCAN single point, 2 runs (76 atoms): 16 s (3×3×3 k-mesh) and 31 s (72 k-points) on 16 vCPUs (AMD EPYC).", "Our DFT code, r²SCAN single point with band energies, 4 runs (76 atoms): from 21 s (3×3×3 k-mesh, bands at 10 k-points) to 41 s (3×3×3 k-mesh, bands at 34 k-points) on 16 vCPUs, summing to 2.0 min.", "Our DFT code, HSE06 single point with band energies (76 atoms, 12 k-points, bands at 1 k-point): 2.6 min on 32 vCPUs (Intel Xeon).", "Our DFT code, r²SCAN DFPT Γ-point phonons, permittivity and Born charges with their ground state (76 atoms, 3×3×3 k-mesh, further k-points of its own for the field's response): 18 min on 16 vCPUs (Intel Xeon).", "pydefect, finite-size charge corrections, 3 runs: 2 to 3 s each on 4 vCPUs (AMD EPYC), summing to 7 s.", "Its runs, timed or not, include those on the perfect crystal, and the semilocal search for the defect's structures."]}}